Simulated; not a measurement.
{"formula": "Cs3ErSc2Te6", "space_group": "C2/m", "property": "electric field gradients and quadrupole couplings", "method": {"name": "r²SCAN+rVV10", "program": "our DFT code", "known_error": "In our tests on 74 crystals, 83 quadrupole couplings of various elements lay typically 10% from the measured ones, and within 25% four times in five, though small ones can be far off."}, "notes": ["The gradients are for atoms at rest. Vzz is the tensor's principal value of largest size. A coupling is the size of eQVzz/h, for the isotope's tabulated quadrupole moment Q (Stone, IAEA, INDC(NDS)-0833, 2021). A site's number counts its element's sites in the structure's order.", "Spin–orbit coupling is left out, which can move the gradients at and beside Te. In our tests it moved some heavy elements' by next to nothing, and Bi's in Bi₂Se₃ by over half.", "Any hyperfine field from the 4f moments of Er is left out.", "The remaining notes are on the crystal's structure and ground state.", "Er is calculated as trivalent, with its 4f electrons held in the core, so their moment and levels are left out. Its PAW file is pslibrary's, regenerated with an added f projector that was set by agreement with VASP.", "The gap in r²SCAN+rVV10 is typically 20 to 30% too narrow, by our tests.", "With spin–orbit coupling a gap in r²SCAN+rVV10 is usually too narrow, so it needn't be nearer the real one than the gap without.", "The ground state's values with spin–orbit coupling are our DFT code's without it, plus the changes that VASP finds in r²SCAN, since our DFT code can't add it with our PAW files that hold 4f electrons in the core."], "caution": "The crystal's structure or ground state is in some doubt; see the notes after the results.", "structure": {"cell": {"a": 7.56, "b": 13.093, "c": 9.162, "beta": 105.97}, "sites": [["Cs", "2a", 0, 0, 0], ["Cs", "4g", 0, 0.3368, 0], ["Er", "2d", 0, 0.5, 0.5], ["Sc", "4h", 0, 0.167, 0.5], ["Te", "4i", 0.2188, 0, 0.6835], ["Te", "8j", 0.2328, 0.3289, 0.6851]], "relaxed_in": "r²SCAN+rVV10", "starting_structure": "a calculated one from the Alexandria database"}, "values": {"sites": {"Cs1": {"Vzz_1e21_V_per_m2": -12.4, "asymmetry": 0.03, "isotope": "133Cs", "quadrupole_coupling_size_MHz": 1.03, "highest_NQR_line_MHz": 0.221}, "Cs2": {"Vzz_1e21_V_per_m2": -12.3, "asymmetry": 0.01, "isotope": "133Cs", "quadrupole_coupling_size_MHz": 1.02, "highest_NQR_line_MHz": 0.219}, "Er": {"Vzz_1e21_V_per_m2": null}, "Sc": {"Vzz_1e21_V_per_m2": 0.073, "asymmetry": 0.73, "Vzz_axis": "at 16° to its shortest bond (to Te)", "isotope": "45Sc", "quadrupole_coupling_size_MHz": 0.386, "highest_NQR_line_MHz": 0.078}, "Te1": {"Vzz_1e21_V_per_m2": -3.95, "asymmetry": 0.58}, "Te2": {"Vzz_1e21_V_per_m2": -3.79, "asymmetry": 0.51}}}, "ground_state": {"method": "r²SCAN+rVV10", "program": "our DFT code", "energy_above_hull_meV_per_atom": 4, "magnetic_order_without_4f_moments": "none"}, "notes_on_the_results": {"notes": ["In 10²¹ V/m², Vzz comes out as +1.04 (asymmetry 0.49) at Er. That isn't given as a value, since the 4f electrons are frozen as a round shell, which leaves out their own gradient.", "The remaining notes are on the crystal's structure and ground state.", "The ground state's band edges weren't searched for again with spin–orbit coupling, so its gap with that may be too wide."]}, "run_times": {"this_property": ["Our DFT code, r²SCAN+rVV10 single point with electric field gradients (12 atoms, 100 k-points): 24 s on 16 vCPUs (Intel Xeon)."]}}